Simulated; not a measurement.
{"material": "amorphous SiO₂/largely crystalline HfO₂ with an oxide layer of 75% Ga and 25% C", "family": "dipole layers between amorphous silica and largely crystalline hafnia", "design": {"dopant": "C", "codopant": "Ga", "share": 75}, "added_cations_1e14_per_cm2": {"C": 1.81, "Ga": 5.44}, "method": "Learned potentials made this structure. NEP89 quenched the two films, and PET-MAD relaxed them, and then, with every mass set to 25 u, melted the middle of the stack at 5000 K, held it at 3200 K for 4.5 ps, cooled it to 1400 K in 9 ps and then to 100 K, and relaxed it. r²SCAN at 500 eV (PAW, Γ point, dipole correction) then relaxed it for up to 12 steps, towards 0.12 eV/Å. Atoms tagged 0 stayed where the potentials put them, and those tagged 2 moved as one body. The undoped stacks' and crystalline oxides' values were calculated beforehand in the DFT code, with the same PAW files. A threshold shift is the vacuum step of a blank, which is the same stack with a layer of HfO₂, less this stack's. In trials with C alone, no chain of bonds joined the silica to the hafnia in 12 of 16 cells. The shift of such a cell is that of two separate faces with the oxide between them, and not of a bonded gate stack. About half of the carbon was free CO₂.", "check_against_measurements": "This method missed its check: for six elements, differences between mean shifts were 0.32 V off, where 0.25 was allowed and predicting no change gives 0.44. That supports a large change's direction, and not its size. The other quantities are unchecked. No measured shift was compared for C. No measured shift was compared for Ga.", "limits": "There is no silicon channel, gate metal or fixed charge, and the layer was put at the interface by hand. The potentials have no explicit long-range electrostatics. PET-MAD's energies favour large dipoles more than r²SCAN's do, so it probably exaggerates differences between layers. The slab's free faces can set its gap. The melt's height is fixed by an assumed volume for each oxide, which the added thickness mostly repeats.", "note": "This is one small glass. Its step scatters from glass to glass by 0.6 to 1.2 V, depending on the layer, so only the mean of many is a prediction. A state's shares are as the DFT code divides it among the atoms, and another division would give other shares.", "zero_of_the_shifts": "The blank only adds HfO₂ to HfO₂, which should shift nothing, yet its vacuum step lies 0.26 ± 0.05 V from that of the stack with no layer, for an unknown cause. So the zero of these shifts is unsure by about that much, and those from the blank were mostly more negative than the measured ones.", "threshold_shift_of_all_cells_V": {"mean": 0.051, "standard_error": 0.082, "cells": 126, "mean_from_the_stack_with_no_layer": 0.314}, "r2SCAN": {"vacuum_step_hafnia_less_silica_eV": -0.943, "slab_gap_eV": 4.089, "highest_filled_state_shares": {"O": 0.95, "Si": 0.0, "Hf": 0.05, "Ga": 0.0, "C": 0.0}, "lowest_empty_state_shares": {"O": 0.6, "Si": 0.09, "Hf": 0.04, "Ga": 0.25, "C": 0.01}, "threshold_shift_V": -0.602, "largest_force_left_eV_per_angstrom": 0.273, "dopants": {"C": {"effective_coordination_number": 2.48, "oxygen_bond_angstrom": 1.222, "share_of_its_oxygens_on_Si": 0.0, "share_of_its_oxygens_on_Hf": 0.4}, "Ga": {"effective_coordination_number": 4.11, "oxygen_bond_angstrom": 1.875, "share_of_its_oxygens_on_Si": 0.57, "share_of_its_oxygens_on_Hf": 0.33}}, "Si_O_Si_bridges": 42, "oxygens_on_one_Si": 12, "O_O_bonds": 0}, "structure_from_the_learned_potentials": {"cell_angstrom": [10.5, 10.5, 29.0], "elements": "O Si Si Si O O O Si O O O O O O O Si O O Si Si O O Si O O Si O O Si O Si O Si O Si O O O Si O O O O O Si Si O O O Si O O O O Si O O Si O O O O O Si O Si O Si Si Si O O O O O Hf O Hf O O Hf Hf Hf Hf Hf O O O Hf O O O O Hf O Hf O O O O O O O O O O O O O Hf O Hf Hf O Hf Hf O O O O Hf Hf O O O Hf O O Hf O Hf Hf Hf O O O Hf O O O O Hf O O Ga Ga O O Ga Ga O O Ga O C Ga C O O O O O O O O", "tags": "111010100110101011000100100011101000011111101111011010101000010100111010111121111111212121222221221212221222122122211111211122211122221122122121111111111111111111111", "positions_angstrom": [[10.48, 10.314, 11.712], [6.295, 8.201, 10.262], [8.82, 7.72, 15.128], [6.634, 8.382, 7.436], [4.391, 5.775, 16.761], [3.826, 2.789, 8.751], [3.274, 5.738, 14.3], [9.465, 2.589, 8.204], [0.504, 2.255, 7.74], [2.909, 6.628, 11.47], [10.184, 7.71, 10.9], [0.215, 10.23, 7.697], [4.653, 8.38, 10.386], [9.564, 5.928, 6.016], [7.357, 8.782, 11.307], [0.152, 10.073, 6.062], [1.685, 9.694, 16.641], [4.397, 1.755, 11.216], [8.408, 1.641, 5.767], [4.251, 2.934, 7.211], [5.741, 6.997, 7.438], [1.47, 0.857, 9.923], [5.97, 5.375, 7.359], [7.142, 5.053, 6.295], [6.999, 1.529, 11.192], [5.689, 0.572, 6.029], [8.088, 7.968, 6.893], [10.138, 7.206, 8.327], [8.216, 2.589, 11.05], [0.912, 5.287, 12.609], [6.416, 4.986, 10.359], [8.391, 1.663, 7.402], [3.954, 3.139, 10.386], [6.766, 9.087, 8.878], [2.854, 0.858, 6.075], [1.548, 0.157, 5.403], [4.211, 0.313, 5.359], [9.21, 2.3, 9.801], [0.544, 7.176, 9.644], [5.257, 6.592, 13.464], [5.049, 4.268, 10.83], [8.541, 10.057, 13.086], [7.378, 8.209, 14.386], [4.683, 4.481, 6.912], [7.075, 9.722, 13.791], [1.569, 0.212, 11.417], [2.546, 9.419, 11.532], [0.968, 5.638, 9.993], [3.076, 2.492, 6.15], [10.1, 5.589, 13.515], [10.068, 4.447, 14.788], [6.43, 4.784, 8.795], [6.498, 6.584, 10.512], [9.149, 4.119, 7.807], [6.307, 1.821, 15.008], [2.651, 0.53, 7.685], [1.984, 7.985, 9.477], [9.586, 7.378, 6.793], [9.504, 0.503, 5.368], [8.792, 3.213, 5.368], [6.974, 1.133, 5.178], [2.606, 3.876, 10.997], [6.045, 9.573, 6.523], [3.074, 8.093, 10.707], [5.433, 1.809, 7.066], [8.686, 4.574, 6.313], [5.834, 10.227, 12.756], [5.681, 1.264, 12.146], [1.887, 5.321, 11.295], [1.196, 0.878, 8.319], [5.718, 2.179, 13.494], [10.424, 8.464, 5.896], [8.536, 2.746, 20.127], [2.411, 3.256, 15.14], [0.2, 1.066, 14.803], [8.405, 6.846, 18.569], [10.18, 1.349, 22.006], [3.218, 3.901, 19.728], [8.76, 6.559, 16.314], [6.685, 8.119, 18.164], [5.068, 1.623, 18.161], [10.06, 4.093, 19.683], [10.233, 9.584, 19.678], [6.655, 9.485, 19.646], [6.68, 5.128, 23.395], [2.36, 5.315, 18.637], [4.932, 9.08, 23.76], [4.93, 2.708, 20.115], [4.932, 7.712, 22.289], [4.84, 5.28, 19.764], [3.176, 3.877, 21.809], [6.68, 6.595, 22.0], [10.184, 3.877, 21.812], [10.18, 5.126, 23.398], [3.178, 1.348, 22.004], [8.353, 1.6, 18.438], [4.927, 3.83, 23.76], [1.433, 9.076, 23.761], [8.397, 5.317, 20.057], [10.179, 6.596, 22.005], [4.841, 0.069, 19.642], [1.432, 3.83, 23.772], [1.429, 1.019, 23.822], [8.43, 1.023, 23.82], [9.066, 2.416, 12.509], [8.426, 6.274, 23.819], [6.687, 3.875, 21.812], [4.931, 1.021, 23.814], [4.975, 8.034, 20.156], [4.931, 2.462, 22.288], [6.688, 9.125, 21.806], [2.891, 4.552, 16.57], [1.429, 7.711, 22.286], [1.429, 6.273, 23.819], [8.431, 7.713, 22.287], [1.392, 7.074, 18.207], [8.654, 5.146, 12.931], [10.174, 8.258, 18.17], [9.436, 9.097, 15.596], [1.434, 7.842, 20.129], [10.18, 10.373, 23.392], [3.198, 9.371, 19.674], [3.022, 0.419, 15.346], [3.48, 3.044, 17.909], [3.182, 6.597, 22.004], [6.682, 10.376, 23.391], [10.182, 9.126, 21.805], [9.943, 0.519, 17.845], [6.64, 4.253, 19.702], [8.404, 8.076, 20.16], [1.429, 2.464, 22.296], [8.432, 2.466, 22.293], [3.179, 10.373, 23.391], [8.435, 3.831, 23.77], [1.52, 10.426, 19.734], [1.351, 3.117, 20.133], [3.179, 5.125, 23.396], [6.684, 1.347, 22.001], [8.461, 0.125, 19.907], [4.932, 6.273, 23.822], [8.434, 9.08, 23.762], [5.064, 6.768, 18.366], [3.179, 9.125, 21.804], [3.25, 7.95, 18.172], [9.117, 8.957, 11.585], [9.883, 0.836, 13.182], [7.595, 2.817, 15.186], [9.609, 3.444, 17.739], [10.468, 10.346, 16.27], [8.515, 3.657, 13.947], [5.252, 1.964, 16.164], [10.238, 5.77, 18.5], [10.044, 4.972, 16.625], [3.501, 0.096, 17.506], [4.271, 6.174, 13.89], [1.999, 1.705, 14.426], [2.747, 10.43, 16.497], [6.802, 5.643, 18.207], [6.921, 0.294, 14.99], [6.772, 0.397, 18.066], [7.629, 4.077, 10.932], [1.774, 1.279, 12.622], [9.896, 7.125, 14.0], [6.71, 2.898, 18.247], [1.247, 5.797, 16.43]]}, "structure_after_r2SCAN": {"cell_angstrom": [10.5, 10.5, 29.0], "elements": "O Si Si Si O O O Si O O O O O O O Si O O Si Si O O Si O O Si O O Si O Si O Si O Si O O O Si O O O O O Si Si O O O Si O O O O Si O O Si O O O O O Si O Si O Si Si Si O O O O O Hf O Hf O O Hf Hf Hf Hf Hf O O O Hf O O O O Hf O Hf O O O O O O O O O O O O O Hf O Hf Hf O Hf Hf O O O O Hf Hf O O O Hf O O Hf O Hf Hf Hf O O O Hf O O O O Hf O O Ga Ga O O Ga Ga O O Ga O C Ga C O O O O O O O O", "tags": "111010100110101011000100100011101000011111101111011010101000010100111010111121111111212121222221221212221222122122211111211122211122221122122121111111111111111111111", "positions_angstrom": [[10.56, 10.387, 11.96], [6.313, 8.303, 10.285], [8.798, 8.352, 14.807], [6.634, 8.382, 7.436], [4.421, 6.652, 16.356], [3.826, 2.789, 8.751], [3.811, 5.642, 13.91], [9.465, 2.589, 8.204], [0.504, 2.255, 7.74], [3.051, 6.827, 11.369], [10.227, 7.953, 10.807], [0.215, 10.23, 7.697], [4.695, 8.607, 10.389], [9.564, 5.928, 6.016], [7.371, 8.81, 11.365], [0.152, 10.073, 6.062], [1.774, 10.24, 16.418], [4.302, 1.924, 11.15], [8.408, 1.641, 5.767], [4.251, 2.934, 7.211], [5.741, 6.997, 7.438], [1.374, 0.87, 9.925], [5.97, 5.375, 7.359], [7.142, 5.053, 6.295], [6.937, 1.648, 11.007], [5.689, 0.572, 6.029], [8.088, 7.968, 6.893], [10.138, 7.206, 8.327], [8.176, 2.69, 10.99], [1.028, 5.767, 12.555], [6.371, 5.085, 10.337], [8.391, 1.663, 7.402], [3.885, 3.295, 10.343], [6.766, 9.087, 8.878], [2.854, 0.858, 6.075], [1.548, 0.157, 5.403], [4.211, 0.313, 5.359], [9.209, 2.365, 9.793], [0.592, 7.379, 9.594], [5.925, 6.382, 13.293], [4.973, 4.425, 10.791], [8.331, 10.484, 12.847], [7.252, 8.73, 14.355], [4.683, 4.481, 6.912], [6.946, 10.192, 13.674], [1.571, 0.379, 11.476], [2.585, 9.602, 11.551], [1.055, 5.858, 9.939], [3.076, 2.492, 6.15], [10.086, 6.116, 13.192], [9.972, 5.166, 14.572], [6.43, 4.784, 8.795], [6.428, 6.676, 10.444], [9.149, 4.119, 7.807], [6.355, 2.372, 14.757], [2.651, 0.53, 7.685], [2.022, 8.213, 9.434], [9.586, 7.378, 6.793], [9.504, 0.503, 5.368], [8.792, 3.213, 5.368], [6.974, 1.133, 5.178], [2.565, 4.072, 10.96], [6.045, 9.573, 6.523], [3.118, 8.325, 10.67], [5.433, 1.809, 7.066], [8.686, 4.574, 6.313], [5.671, 10.54, 12.685], [5.634, 1.534, 11.995], [1.975, 5.58, 11.229], [1.196, 0.878, 8.319], [5.822, 2.605, 13.211], [10.424, 8.464, 5.896], [8.6, 3.748, 19.751], [2.213, 3.861, 15.007], [0.166, 1.607, 14.706], [8.479, 7.766, 18.211], [10.258, 2.392, 21.624], [3.294, 4.891, 19.341], [8.887, 7.297, 16.029], [6.789, 9.046, 17.782], [5.142, 2.551, 17.836], [10.146, 5.081, 19.341], [10.302, 10.55, 19.311], [6.74, 10.438, 19.264], [6.758, 6.171, 23.012], [2.421, 6.24, 18.185], [5.01, 10.123, 23.377], [5.015, 3.708, 19.75], [5.01, 8.755, 21.906], [4.913, 6.254, 19.355], [3.254, 4.92, 21.426], [6.758, 7.639, 21.618], [10.262, 4.92, 21.429], [10.258, 6.169, 23.015], [3.256, 2.391, 21.621], [8.443, 2.55, 18.073], [5.005, 4.874, 23.377], [1.511, 10.12, 23.378], [8.467, 6.301, 19.677], [10.257, 7.639, 21.622], [4.92, 1.039, 19.292], [1.51, 4.873, 23.389], [1.507, 2.062, 23.439], [8.508, 2.066, 23.438], [9.041, 2.62, 12.426], [8.504, 7.318, 23.436], [6.765, 4.918, 21.429], [5.009, 2.064, 23.431], [5.081, 9.018, 19.768], [5.009, 3.505, 21.905], [6.766, 10.168, 21.423], [2.941, 5.36, 16.169], [1.508, 8.754, 21.904], [1.507, 7.316, 23.436], [8.509, 8.756, 21.904], [1.508, 8.047, 17.748], [8.812, 5.46, 12.476], [10.221, 9.267, 17.65], [9.575, 9.73, 15.018], [1.46, 8.82, 19.669], [10.258, 11.416, 23.009], [3.278, 10.321, 19.288], [3.006, 1.028, 15.083], [3.583, 3.962, 17.562], [3.26, 7.64, 21.622], [6.76, 11.42, 23.008], [10.26, 10.169, 21.422], [10.004, 1.386, 17.515], [6.713, 5.2, 19.312], [8.531, 9.069, 19.757], [1.507, 3.507, 21.913], [8.51, 3.509, 21.911], [3.257, 11.416, 23.008], [8.513, 4.874, 23.388], [1.589, 11.378, 19.387], [1.432, 4.112, 19.767], [3.257, 6.169, 23.013], [6.762, 2.391, 21.618], [8.533, 1.119, 19.57], [5.01, 7.316, 23.439], [8.512, 10.123, 23.379], [5.15, 7.689, 17.939], [3.257, 10.168, 21.421], [3.384, 8.82, 17.845], [9.141, 9.033, 11.732], [9.791, 1.021, 13.238], [7.682, 3.31, 14.938], [9.703, 4.348, 17.44], [10.461, 10.775, 16.177], [8.643, 4.072, 13.661], [5.246, 2.714, 15.818], [10.369, 6.75, 18.163], [10.166, 5.801, 16.325], [3.484, 0.902, 17.25], [4.877, 6.029, 13.618], [1.887, 2.299, 14.228], [2.776, 11.083, 16.245], [6.89, 6.56, 17.806], [6.857, 0.81, 14.84], [6.864, 1.331, 17.702], [7.544, 4.159, 10.932], [1.846, 1.593, 12.501], [9.626, 7.71, 13.477], [6.771, 3.821, 17.867], [1.32, 6.654, 15.979]]}, "run_times": ["melt and quench of 2 cells with the learned potential PET-MAD, 64 runs (165 atoms): 2,053 to 5,381 s each on 4 vCPUs (AMD EPYC, Intel Xeon).", "r²SCAN relaxation, 126 runs (165 atoms): 139 to 1,157 s each on 16 vCPUs (AMD EPYC, Intel Xeon).", "HSE06 single point, 4 runs (165 atoms): 400 to 751 s each on 16 vCPUs (AMD EPYC, Intel Xeon)."]}